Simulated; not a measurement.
{"formula": "MgV6O5F19", "space_group": "P1", "property": "magnetic ground state among collinear orders", "method": {"name": "r²SCAN+U+rVV10 (U = 1 eV on V)", "program": "dft", "known_error": "On oxides and halides with a U in our tests, it told rightly whether a magnet has a net moment or is an antiferromagnet in 158 of 184, missed measured ordered moments by 0.3 μB on average, and gave an order to 10 of 11 that really have none. Its competing phases and elements may have used any of our builds. Put on one zero, their energies agreed within 0.13 meV per atom in nine of ten, but about one magnetic run in fifty ended in another state."}, "notes": ["The moments are spins alone, and a site's is that within a sphere whose radius is about 0.4 of its atom's shortest bond.", "A label such as V1 counts that element's sites, in the structure's order.", "In our tests on five chlorides and bromides, the gap in r²SCAN with a U was up to 1.5 eV too narrow. We have tested no fluoride, whose gap may be several eV too narrow.", "A U can give moments to a compound with one d electron that really has none, as it does the metal SrVO₃, and VO₂, whose ions really pair."], "caution": "Some of these results are doubtful; see the notes after them.", "structure": {"cell": {"a": 5.367, "b": 5.299, "c": 13.302, "alpha": 78.52, "beta": 89.94, "gamma": 90.36}, "sites": [["Mg", "1a", 0.0075, -0.0055, 0.017], ["V", "1a", 0.2612, 0.3588, 0.8348], ["V", "1a", 0.2894, 0.9233, 0.5144], ["V", "1a", 0.3203, 0.6548, 0.1964], ["V", "1a", 0.6941, 0.8402, 0.8362], ["V", "1a", 0.7533, 0.1741, 0.1983], ["V", "1a", 0.7713, 0.4507, 0.5165], ["O", "1a", 0.4616, 0.6826, 0.508], ["O", "1a", 0.4754, 0.0533, 0.8384], ["O", "1a", 0.477, 0.3792, 0.1999], ["O", "1a", 0.5388, 0.8749, 0.1919], ["O", "1a", 0.5389, 0.5645, 0.8332], ["F", "1a", 0.044, 0.9628, 0.1699], ["F", "1a", 0.0541, 0.264, 0.5224], ["F", "1a", 0.0507, 0.6272, 0.8462], ["F", "1a", 0.2177, 0.3747, 0.7065], ["F", "1a", 0.2755, 0.0845, 0.3874], ["F", "1a", 0.2505, 0.7206, 0.0564], ["F", "1a", 0.265, 0.2596, 0.977], ["F", "1a", 0.2213, 0.6224, 0.3221], ["F", "1a", 0.2696, 0.9065, 0.6458], ["F", "1a", 0.5693, 0.1549, 0.5235], ["F", "1a", 0.7371, 0.4481, 0.6461], ["F", "1a", 0.7935, 0.0581, 0.3267], ["F", "1a", 0.7587, 0.7644, 0.9768], ["F", "1a", 0.7547, 0.2239, 0.0561], ["F", "1a", 0.7447, 0.5292, 0.3843], ["F", "1a", 0.7979, 0.9264, 0.711], ["F", "1a", 0.9694, 0.1163, 0.8635], ["F", "1a", 0.9666, 0.4549, 0.1894], ["F", "1a", 0.9806, 0.7667, 0.5095]], "relaxed_in": "r²SCAN+U+rVV10 (U = 1 eV on V)", "starting_structure": "a calculated one from the Materials Project"}, "values": {"magnetic_order": "antiferromagnetic", "kind_of_order_is_decided_in_this_method": true, "net_moment_μB_per_formula_unit": 0.0, "site_moments_μB": {"V1": [0.69, -0.69], "V2": [0.04, -0.04], "V5": [0.69, -0.69], "V6": [0.73, -0.73], "O1": [0.04, -0.04], "F4": [0.04, -0.04], "F11": [0.04, -0.04], "F12": [0.04, -0.04], "F15": [0.04, -0.04]}, "list_of_orders": [{"order": "the ground state's order (spins opposed in all of the V5–V6 pairs at 4.75 Å, none of the V1–V6 pairs at 4.94 Å, all at 4.99 Å, all of the V1–V5 pairs at 5.44 Å and none at 5.46 Å)", "energy_meV_per_magnetic_atom": -7.0}, {"order": "spins opposed in all of the V5–V6 pairs at 4.75 Å, all of the V1–V6 pairs at 4.94 Å, none at 4.99 Å, all of the V1–V5 pairs at 5.44 Å and none at 5.46 Å", "energy_meV_per_magnetic_atom": -7.0}, {"order": "spins opposed in all of the V5–V6 pairs at 4.75 Å, all of the V1–V6 pairs at 4.94 Å, none at 4.99 Å, none of the V1–V5 pairs at 5.44 Å and all at 5.46 Å", "energy_meV_per_magnetic_atom": -7.0}, {"order": "parallel spins", "energy_meV_per_magnetic_atom": 0}]}, "ground_state": {"method": "r²SCAN+U+rVV10", "program": "dft", "energy_above_hull_meV_per_atom": 39}, "notes_on_the_results": {"notes": ["By their coarse meshes of k-points, the list's energies can be several meV off.", "The crystal's relaxation moved far from the starting structure.", "Spins are opposed in all of the V5–V6 pairs at 4.75 Å and in none of the V1–V6 pairs at 4.93 Å. The spins form (111) layers 1.1 to 1.4 Å apart, three up and three down.", "This is the lowest state found from 39 collinear starts. The list's distances and energies, per magnetic atom, are from rougher runs with fewer k-points, on the structure relaxed from parallel spins. With the two compared states relaxed and with the full k-points, this state lies 7.6 meV per magnetic atom below parallel spins. The list leaves out further states, from −7.0 up. The atoms that count as magnetic here are half of the V.", "The electrons with a U may settle in several states, and this is the lowest that a search found in this cell."]}}